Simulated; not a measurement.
{"formula": "AgCd2InS4", "space_group": "I-42m", "property": "phonon spectrum", "method": {"name": "harmonic phonons by finite displacements in r²SCAN+rVV10", "program": "The DFT code for the forces and phonopy 4.13 for the interpolation, with our own scripts for the force constants and sums", "known_error": "In our tests of r²SCAN on insulators without moments, the highest optical frequency at Γ, without any longitudinal shift, was typically 1.3% from the measured one (91 crystals) and the entropy at 298 K 1.2% (62), with nine in ten within about 6 and 4%, but one soft polar mode was 30% too low."}, "notes": ["The force constants are from frozen waves at 4 distinct wavevectors, on a superlattice that is at least 11 Å across.", "The LO–TO splitting is from Born charges and ε∞ found by perturbation theory with r²SCAN.", "The optical frequencies at Γ are without the shift of the longitudinal modes.", "The sums over the modes are given whether or not the crystal survives to each temperature, and leave out anharmonicity and thermal expansion.", "An instability between the calculated wavevectors could be missed, as could a weak one to a uniform strain.", "The Debye temperature is that of a Debye spectrum with the same mean frequency, and can lie far from the usual one, which rests on the sound waves.", "The dispersion's lines are in the reciprocal axes of the conventional cell, and run from Γ up to the wave that doubles the primitive cell. A point with * is interpolated, which is least sure for the lowest branches, and can make a real mode imaginary. At ζ = 0 the longitudinal modes have their shift for that direction.", "Wavevectors q are in the reciprocal axes of the conventional cell.", "The remaining notes are on the crystal's structure and ground state.", "r²SCAN+rVV10 puts Cu's and Ag's filled d levels too high, so such a compound's gap is typically 0.6 to 1.1 eV too narrow, and can close."], "structure": {"cell": {"a": 5.864, "c": 11.463}, "sites": [["Ag", "2a", 0, 0, 0], ["Cd", "4d", 0, 0.5, 0.25], ["In", "2b", 0, 0, 0.5], ["S", "8i", 0.2444, 0.2444, 0.377]], "relaxed_in": "r²SCAN+rVV10", "starting_structure": "a calculated one from the Alexandria database"}, "values": {"has_imaginary_modes": false, "highest_frequency_cm-1": 337, "optical_frequencies_at_gamma_cm-1": [39, 39, 53, 59, 74, 74, 127, 127, 144, 214, 235, 235, 252, 261, 261, 276, 295, 314, 314, 314, 318], "highest_longitudinal_frequency_at_gamma_cm-1": 337, "frequencies_at_zone_boundary_cm-1": {"q = (1/2, 1/2, 0)": [33, 34, 36, 37, 40, 44, 65, 68, 114, 115, 128, 138, 230, 231, 232, 253, 255, 262, 280, 297, 310, 317, 318, 323], "q = (1/2, 0, 1/2)": [35, 36, 44, 52, 54, 58, 69, 71, 102, 111, 125, 132, 222, 241, 242, 247, 270, 271, 286, 288, 311, 317, 323, 324], "q = (0, 0, 1)": [36, 36, 44, 44, 45, 47, 54, 54, 103, 103, 137, 137, 235, 241, 241, 262, 262, 264, 276, 292, 309, 309, 322, 333]}, "dispersion_cm-1": {"(ζ, 0, 0)": {"ζ = 0": [0, 0, 0, 39, 39, 53, 59, 74, 74, 127, 128, 144, 214, 235, 248, 252, 261, 276, 287, 295, 314, 314, 318, 328], "ζ = 1/4*": [23, 28, 41, 42, 51, 57, 58, 73, 73, 124, 126, 141, 220, 236, 245, 250, 262, 274, 290, 292, 310, 317, 318, 327], "ζ = 1/2*": [34, 41, 42, 44, 54, 65, 67, 68, 97, 119, 120, 134, 222, 241, 242, 247, 269, 270, 284, 295, 308, 318, 323, 324], "ζ = 3/4*": [37, 40, 43, 49, 51, 53, 58, 62, 105, 109, 129, 135, 225, 241, 246, 250, 265, 274, 275, 294, 308, 315, 320, 330], "ζ = 1": [36, 36, 44, 44, 45, 47, 54, 54, 103, 103, 137, 137, 235, 241, 241, 262, 262, 264, 276, 292, 309, 309, 322, 333]}, "(ζ, ζ, 0)": {"ζ = 0": [0, 0, 0, 39, 39, 53, 59, 74, 74, 127, 128, 144, 214, 235, 248, 252, 261, 276, 287, 295, 314, 314, 318, 328], "ζ = 1/8*": [17, 23, 37, 39, 43, 56, 57, 73, 73, 126, 127, 143, 218, 235, 247, 251, 260, 275, 290, 294, 312, 314, 318, 328], "ζ = 1/4*": [29, 38, 39, 40, 53, 61, 66, 70, 74, 123, 125, 141, 225, 234, 242, 251, 258, 269, 289, 295, 309, 316, 320, 327], "ζ = 3/8*": [34, 35, 38, 40, 47, 52, 64, 68, 98, 121, 126, 139, 229, 231, 236, 253, 256, 263, 283, 297, 308, 317, 320, 324], "ζ = 1/2": [33, 34, 36, 37, 40, 44, 65, 68, 114, 115, 128, 138, 230, 231, 232, 253, 255, 262, 280, 297, 310, 317, 318, 323]}, "(0, 0, ζ)": {"ζ = 0": [0, 0, 0, 39, 39, 53, 59, 74, 74, 127, 127, 144, 235, 235, 249, 252, 261, 261, 276, 295, 314, 314, 318, 337], "ζ = 1/4*": [11, 11, 29, 39, 39, 53, 58, 72, 72, 129, 129, 141, 236, 236, 245, 256, 261, 261, 276, 295, 313, 313, 318, 337], "ζ = 1/2*": [23, 23, 41, 41, 47, 54, 60, 65, 65, 133, 133, 133, 239, 239, 239, 261, 261, 261, 276, 294, 311, 311, 320, 335], "ζ = 3/4*": [33, 33, 42, 42, 46, 49, 58, 58, 83, 120, 136, 136, 236, 240, 240, 262, 262, 263, 275, 293, 310, 310, 321, 333], "ζ = 1": [36, 36, 44, 44, 45, 47, 54, 54, 103, 103, 137, 137, 235, 241, 241, 262, 262, 264, 276, 292, 309, 309, 322, 333]}}, "density_of_states": {"bin_width_cm-1": 20, "percent_of_modes": [0, 9, 16, 9, 1, 4, 10, 0, 0, 0, 0, 9, 9, 8, 7, 11, 6]}, "mean_frequency_cm-1": 175, "mean_frequency_by_element_cm-1": {"Ag": 69, "Cd": 98, "In": 126, "S": 252}, "debye_temperature_of_the_mean_frequency_K": 336, "widest_gap_cm-1": 70, "branch_groups": [{"branches": 12, "range_cm-1": [0, 144], "kinetic_energy_percent": {"Cd": 44, "Ag": 24, "In": 20, "S": 12}}, {"branches": 8, "range_cm-1": [214, 297], "kinetic_energy_percent": {"S": 88}}, {"branches": 4, "range_cm-1": [307, 337], "kinetic_energy_percent": {"S": 88, "In": 11}}], "zero_point_energy_meV_per_atom": 32.5, "vibrational_free_energy_meV_per_atom": {"50 K": 31, "100 K": 25, "200 K": 2, "298 K": -31, "600 K": -176, "1000 K": -428}, "vibrational_entropy_J_per_K_mol_atoms": {"50 K": 7.2, "100 K": 15.5, "200 K": 28.2, "298 K": 37.1, "600 K": 53.8, "1000 K": 66.4}, "isochoric_heat_capacity_J_per_K_mol_atoms": {"50 K": 9.1, "100 K": 15.1, "200 K": 21.2, "298 K": 23.1, "600 K": 24.4, "1000 K": 24.8}, "isochoric_specific_heat_at_298_K_J_per_g_K": 0.32, "mean_on_site_force_constant_N_per_m": {"Ag": 47, "Cd": 97, "In": 164, "S": 132}, "rms_displacement_along_one_axis_at_298_K_Å": {"Ag": 0.181, "Cd": 0.141, "In": 0.122, "S": 0.126}, "rms_displacement_along_one_axis_at_0_K_Å": {"Ag": 0.056, "Cd": 0.048, "In": 0.043, "S": 0.054}, "rms_displacement_by_axis_at_298_K_Å": {"Ag": {"c": 0.188, "perpendicular to c": 0.178}, "Cd": {"c": 0.143, "perpendicular to c": 0.14}, "In": {"c": 0.116, "perpendicular to c": 0.124}, "S": {"c": 0.128, "perpendicular to c": 0.125}}}, "ground_state": {"method": "r²SCAN+rVV10", "program": "dft", "energy_above_hull_meV_per_atom": 5, "magnetic_order": "none"}, "notes_on_the_results": {"notes": ["The zone's boundary is listed only where a wave doubles the cell. The softest mode there has 52% of its kinetic energy on Cd, 22% on Ag and 17% on S."]}, "run_times": {"this_property": ["r²SCAN+rVV10 single point, 11 runs (8 atoms, 128 k-points): 11 to 23 s each on 4 vCPUs (AMD EPYC), summing to 3.0 min.", "r²SCAN+rVV10 single point, 24 runs (16 atoms, 64 k-points): 10 to 22 s each on 16 vCPUs (AMD EPYC), summing to 6.1 min.", "r²SCAN DFPT permittivity and Born charges with their ground state (8 atoms, 147 k-points, 8×8×8 k-mesh for the density and further k-points of its own for the field's response): 34 s on 16 vCPUs (AMD EPYC).", "phonopy, phonon spectrum and thermal properties from given force constants (8 atoms): 2 s on 4 vCPUs (AMD EPYC).", "phonopy, phonon density of states from given force constants (8 atoms): 1 s on 4 vCPUs (AMD EPYC).", "phonopy, phonon dispersion from given force constants (8 atoms): 2 s on 4 vCPUs (AMD EPYC).", "Together these used 2.0 vCPU-hours."]}}